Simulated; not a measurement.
{"material": "amorphous HfAl₂O₅", "defect": "Ce in place of Hf", "method": "These results are calculated by density functional theory, in the hybrid HSE06 unless a key names another functional. The film is modelled by 6 periodic cells, with no surface, which were chosen from 8 for a low energy and a wide gap. First the learned potential PET-MAD-S 1.6 quenched them from the melt at about 70 K/ps, with springs to keep hot anions from pairing. r²SCAN then aged each by keeping whichever of over 100 local disturbances lowered it, and r²SCAN+rVV10 relaxed it to zero stress. Plain r²SCAN then relaxed its atoms once more. Each site is a random Hf atom of a cell. The film only relaxes about the defect, and isn't melted or annealed with it, so an impurity that was there during growth may be bonded otherwise. Our plane-wave PAW DFT code relaxed each charge at fixed volume and spin, first in r²SCAN (500 eV) from distorted starts and from the neighbouring charges' structures, and then in HSE06 (450 eV) from the best of those, at the k-point (¼, ¼, ¼), with Γ too for the band edges. Spin–orbit coupling and zero-point motion are left out. Charged cells have Kumagai and Oba's correction, and vertical levels that of Gake et al., both in our own code, with the film's dielectric constants from perturbation theory in r²SCAN, at Γ in one to three of its cells.", "known_error": "In our tests, mostly on vacancies, H and main-group guests in oxides and nitrides, a site's thermodynamic level in HSE06 moved by 0.05 eV in VASP at the same structures (root mean square), by 0.2 in a cell four times as large, and by 0.2 with 60% more starts, which moved a mean of six sites by 0.1. Most hardly moved, and a few by 1 eV or more. Those starts moved HSE06's vertical levels by 0.4 eV, and formation energies in both HSE06 and r²SCAN by 0.2, apart from two sites in Si₃N₄. Where we compared them, HSE06's gaps of such cells lay from about 1.5 eV under measured ones (SiO₂ and AlN) to about 1 over (Nb₂O₅), so whether a level near an edge is in a real film's gap isn't settled.", "check_against_measurements": "In HSE06, eleven vertical levels in amorphous oxides were 0.9 eV from measured absorption, photoemission and detrapping energies (root mean square), which misses our bar of 0.6, though an absorption also has the attraction that these leave out. The error in a change was 1.2 eV, against 2.1 for predicting none. HSE06's thermodynamic levels in two silicate glasses failed against redox potentials in melts: under 80% of pairs were in order, and changes were worse than predicting none. A melt compensates each charge and these cells don't, and the errors follow the defect's charge, by about 1 eV for each unit.", "definitions": "A level is the Fermi level at which two relaxed charges are equal in energy, whatever barrier lies between them. A vertical level keeps the atoms of its first charge, and has no attraction between electron and hole. Each method's edges are its own highest filled and lowest empty levels of the same cell with nothing added. They can be tail states, and they and the film's own traps can lie on the miscoordinated atoms that a fast quench leaves. U is the level at which a charge gains an electron less that at which it loses one. It is given only at sites where every carrier is on or beside the defect, and the spin on the Ce changes in both steps with no bond between anions made or broken, so its mean needn't be the difference of the mean levels. A carrier counts as spread if under about half of it lies in a sphere of 15 atoms' volume. So small a cell can't hold a shallow, hydrogen-like state. A state with no unpaired electron is spin-restricted. Each method has its own state of each charge, which is the lowest that it found, except that one with a spread carrier has to be 0.7 eV lower to count, and one with a carrier trapped elsewhere 0.5 eV. Charges that weren't tried can be lower, as the film itself can trap further carriers. A bond is any contact within 0.45 Å of the covalent radii's sum that no third atom bridges at over 80°. Formation energies have the Fermi level at the method's own valence edge, and exchange atoms with fcc Ce and hcp Hf. They leave out what the glass itself gained, where undoing the defect shows a gain. If the Ce held all the change, its formal valence would be the charge plus 4. An atom's spin or share is that in its Voronoi cell.", "charges_tried": ["+1", "0", "−1"], "site": "5 of 6", "place_angstrom": [6.51, 9.34, 7.4], "bonds_of_the_Hf_that_was_there_in_r2scan": "O at 1.97, O at 2.07, O at 2.10, O at 2.12, O at 2.14, O at 2.43 Å", "the_host_cells_atoms_by_number_of_bonds_in_r2scan": {"Al": {"4": 15, "5": 12, "6": 1}, "Hf": {"5": 1, "6": 10, "7": 3}, "O": {"2": 6, "3": 56, "4": 8}}, "structure_before_relaxing_made_from_the_r2scan_host": {"lattice_angstrom": [[10.618, 0.159, -0.004], [0.159, 11.308, 0.23], [-0.005, 0.229, 10.898]], "positions_angstrom": {"Al1": [0.99, 9.96, 5.15], "Al2": [2.52, 11.26, 3.13], "Al3": [4.6, 9.72, 4.42], "Al4": [9.24, 10.96, 9.61], "Al5": [4.25, 2.27, 3.97], "Al6": [3.45, 5.4, 7.94], "Al7": [0.37, 10.29, 1.71], "Al8": [7.95, 9.86, 1.03], "Al9": [1.33, 5.86, 6.26], "Al10": [2.02, 4.98, 10.68], "Al11": [8.77, 0.58, 6.3], "Al12": [4.76, 6.37, 10.6], "Al13": [8.96, 1.45, 0.62], "Al14": [5.3, 5.09, 2.77], "Al15": [1.32, 0.73, 10.4], "Al16": [6.18, 1.04, 2.01], "Al17": [0.28, 8.64, 10.12], "Al18": [4.34, 3.21, 1.13], "Al19": [1.11, 1.17, 5.49], "Al20": [1.08, 3.37, 8.15], "Al21": [9.32, 8.65, 3.55], "Al22": [3.36, 9.65, 9.55], "Al23": [10.14, 5.83, 8.77], "Al24": [3.46, 7.29, 4.1], "Al25": [6.49, 0.38, 4.96], "Al26": [2.28, 7.64, 0.85], "Al27": [2.99, 8.5, 6.92], "Al28": [2.62, 1.19, 8.22], "Hf29": [7.99, 7.47, 10.2], "Hf30": [9.93, 8.75, 7.07], "Hf31": [6.82, 5.94, 7.63], "Hf32": [9.13, 1.92, 3.62], "Hf33": [1.32, 2.82, 2.35], "Hf34": [6.52, 7.05, 4.59], "Hf35": [5.72, 0.67, 9.84], "Hf36": [5.57, 2.73, 7.17], "Hf37": [8.48, 2.88, 8.6], "Hf38": [5.12, 9.12, 1.51], "Hf39": [1.18, 5.87, 3.1], "Hf40": [9.1, 4.32, 5.71], "Hf41": [8.8, 5.41, 2.33], "O42": [9.84, 7.03, 2.91], "O43": [-0.4, 8.75, 5.03], "O44": [10.76, 5.18, 5.09], "O45": [4.16, 9.29, 8.01], "O46": [4.97, 4.94, 0.99], "O47": [6.89, 5.74, 3.03], "O48": [3.45, 5.52, 9.72], "O49": [10.42, 11.64, 10.9], "O50": [6.49, 10.65, 1.79], "O51": [8.18, 5.79, 0.59], "O52": [8.33, 10.14, 6.82], "O53": [2.52, 7.51, 2.63], "O54": [5.89, 7.5, 6.52], "O55": [1.64, 2.17, 9.41], "O56": [6.76, 1.24, 6.45], "O57": [10.59, 6.75, 7.27], "O58": [5.05, 4.78, 7.62], "O59": [10.23, 1.65, 1.87], "O60": [4.64, 5.96, 4.13], "O61": [2.31, 4.28, 3.22], "O62": [3.49, 8.68, 5.24], "O63": [6.07, 6.77, 9.51], "O64": [2.81, 6.82, 7.22], "O65": [4.97, 3.37, 2.82], "O66": [10.62, 11.42, 5.97], "O67": [7.7, 8.43, 4.06], "O68": [5.77, 10.23, 5.6], "O69": [8.99, 0.97, 8.14], "O70": [7.84, 5.96, 5.76], "O71": [7.95, 7.96, 8.06], "O72": [8.13, 0.37, 4.42], "O73": [9.1, 2.97, 10.39], "O74": [4.14, 7.57, 0.55], "O75": [10.39, 9.83, 8.73], "O76": [0.83, 8.78, 0.91], "O77": [2.26, -0.05, 4.84], "O78": [2.14, 8.4, 9.92], "O79": [8.38, 5.52, 8.87], "O80": [8.55, 3.84, 3.77], "O81": [9.14, 2.3, 5.74], "O82": [1.06, 10.2, 3.36], "O83": [5.16, 8.28, 3.45], "O84": [6.88, 8.38, 0.8], "O85": [0.81, 4.68, 9.48], "O86": [9.29, 9.92, 2.24], "O87": [1.63, 1.9, 6.98], "O88": [1.64, 6.0, 0.91], "O89": [4.33, 1.43, 8.38], "O90": [7.76, 1.75, 1.97], "O91": [5.18, 1.71, 0.68], "O92": [10.57, 4.48, 2.12], "O93": [4.48, 10.43, 10.74], "O94": [1.75, 0.12, 1.15], "O95": [4.0, 10.35, 2.89], "O96": [7.82, 0.41, 10.65], "O97": [10.08, 7.26, 9.83], "O98": [0.55, 2.11, 4.11], "O99": [2.31, 11.07, 9.36], "O100": [10.04, 3.94, 7.63], "O101": [2.12, 4.47, 7.22], "O102": [8.93, 9.39, 10.57], "O103": [7.35, 3.9, 7.08], "O104": [2.63, 3.32, 0.68], "O105": [5.53, 1.03, 3.66], "O106": [4.38, 2.61, 5.63], "O107": [2.01, 6.57, 4.81], "O108": [2.95, 1.66, 2.95], "O109": [6.58, 10.49, 9.0], "O110": [6.56, 2.34, 9.05], "O111": [1.36, 9.09, 6.71], "Ce112": [6.51, 9.34, 7.4]}}, "gap_in_hse06_ev": 5.74, "gap_in_r2scan_ev": 4.64, "levels": [{"charges": "+1/0", "above_valence_edge_in_hse06_ev": 0.5, "below_conduction_edge_in_hse06_ev": 5.24, "above_valence_edge_in_r2scan_ev": -0.22, "notes_on_hse06": ["Here the spin changes on the atoms beside the Ce, and hardly on the Ce itself."]}, {"charges": "0/−1", "above_valence_edge_in_hse06_ev": 2.86, "below_conduction_edge_in_hse06_ev": 2.88, "above_valence_edge_in_r2scan_ev": 2.47}], "vertical_levels": [{"from_charge": "+1", "to_charge": "0", "above_valence_edge_in_hse06_ev": 2.0, "below_conduction_edge_in_hse06_ev": 3.74}, {"from_charge": "0", "to_charge": "−1", "above_valence_edge_in_hse06_ev": 4.36, "below_conduction_edge_in_hse06_ev": 1.38}, {"from_charge": "−1", "to_charge": "0", "above_valence_edge_in_hse06_ev": 1.57, "below_conduction_edge_in_hse06_ev": 4.18}], "states_in_hse06": [{"charge": "+1", "unpaired_electrons": 1, "carriers": "on or beside the defect", "lowest_of_the_charges_tried_at_fermi_levels": "below 0.50 eV", "formation_energy_in_r2scan_ev": 0.61, "correction_included_in_hse06_ev": 0.14, "bonds_of_the_added_Ce": "O at 2.04, O at 2.17, O at 2.27, O at 2.28, O at 2.31, O at 2.50, O at 3.10 Å", "atoms_with_most_spin": [{"atom": "O52", "spin": 0.84, "from_the_added_atom_angstrom": 2.5, "bonds": "Al at 1.90, Hf at 2.21, Ce at 2.50 Å"}], "other_minima": [{"uncorrected_energy_over_this_in_hse06_ev": -0.33, "unpaired_electrons": 1, "carriers": "some trapped elsewhere in the film"}], "unpaired_electrons_tried_in_either_method": [1], "starts": {"HSE06": 4, "r²SCAN": 15}, "largest_force_ev_per_angstrom": 0.022, "relaxed_positions_of_atoms_that_moved_over_0.15_angstrom": {"O45": [3.99, 9.26, 8.05], "O109": [6.76, 10.55, 9.0], "Ce112": [6.24, 9.26, 7.51]}}, {"charge": "0", "unpaired_electrons": 0, "lowest_of_the_charges_tried_at_fermi_levels": "above 0.50 eV and below 2.86 eV", "formation_energy_in_r2scan_ev": 0.39, "bonds_of_the_added_Ce": "O at 2.05, O at 2.23, O at 2.24, O at 2.27, O at 2.28, O at 2.45 Å", "unpaired_electrons_tried_in_either_method": [0], "starts": {"HSE06": 1, "r²SCAN": 8}, "largest_force_ev_per_angstrom": 0.044, "relaxed_positions_of_atoms_that_moved_over_0.15_angstrom": {"O109": [6.7, 10.53, 9.12]}}, {"charge": "−1", "unpaired_electrons": 1, "carriers": "on or beside the defect", "lowest_of_the_charges_tried_at_fermi_levels": "above 2.86 eV", "formation_energy_in_r2scan_ev": 2.86, "correction_included_in_hse06_ev": 0.11, "bonds_of_the_added_Ce": "O at 2.27, O at 2.33, O at 2.36, O at 2.37, O at 2.40, O at 2.45 Å", "atoms_with_most_spin": [{"atom": "Ce112", "spin": 0.99}], "unpaired_electrons_tried_in_either_method": [1], "starts": {"HSE06": 1, "r²SCAN": 8}, "largest_force_ev_per_angstrom": 0.044, "relaxed_positions_of_atoms_that_moved_over_0.15_angstrom": {"Al4": [8.97, 10.95, 9.55], "O45": [3.96, 9.3, 8.04], "O54": [5.83, 7.29, 6.48], "O68": [5.68, 10.3, 5.43], "O71": [8.06, 7.82, 8.08], "O79": [8.43, 5.37, 8.87], "O96": [7.83, 0.48, 10.82], "O109": [7.04, 10.69, 9.18], "Ce112": [6.34, 9.38, 7.47]}}]}